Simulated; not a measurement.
{"formula": "Zr4AuN2", "space_group": "Cmcm", "property": "Mössbauer parameters", "of": {"nucleus": "197Au"}, "method": {"name": "r²SCAN", "program": "dft", "known_error": "Those of linear gold(I) were 11 to 38% too small, and those of square-planar gold(III) up to 1.9 mm/s off, most of all where the measured one is near zero."}, "notes": ["Spin–orbit coupling is left out, which can move the gradients at and beside Au. In our tests it moved some heavy elements' by next to nothing, and Bi's in Bi₂Se₃ by over half.", "The line was fitted to shifts from −1.47 to +2.45 mm/s, so one outside that range may be further off."], "structure": {"cell": {"a": 3.357, "b": 11.281, "c": 11.863}, "sites": [["Zr", "4a", 0, 0, 0], ["Zr", "4c", 0, 0.4192, 0.25], ["Zr", "8f", 0, 0.2596, 0.6033], ["Au", "4c", 0, 0.115, 0.25], ["N", "8f", 0, 0.3678, 0.0613]], "relaxed_in": "r²SCAN", "starting_structure": "a calculated one from the Alexandria database"}, "values": {"sites": {"Au": {"isomer_shift_mm_per_s": null, "quadrupole_splitting_mm_per_s": 3.16, "Vzz_1e21_V_per_m2": 29.1, "asymmetry": 0.38, "Vzz_axis": "along a"}}}, "ground_state": {"method": "r²SCAN", "program": "dft", "energy_above_hull_meV_per_atom": 31, "magnetic_order": "none"}, "notes_on_the_results": {"notes": ["The parameters are for atoms at rest. Velocities are for the γ ray of 77.3 keV. The splitting has the sign of eQVzz, for the ground level's tabulated quadrupole moment Q of +547 mb (Stone, IAEA, INDC(NDS)-0833, 2021).", "At Au the isomer shift comes out as +6.90 mm/s.", "By Löwdin's projections in the DFT code, Au's d orbitals hold 9.46 electrons, and dxy + dx²−y² − (dxz + dyz)/2 − dz² is −0.02, with z along the axis of Vzz. These counts move charge from anions to cations, so they compare only between sites with like neighbours, and to about 0.03 electron. A positive imbalance makes Vzz more positive, but uneven p orbitals, which aren't counted, often outweigh it.", "The isomer shift is against a source in Pt, from the density at the nucleus by a straight line that is fitted to the measured shifts of 12 sites. It misses those by nearly a fifth of their range, so the shift isn't given as a value."]}, "run_times": {"this_property": ["r²SCAN single point with electric field gradients (14 atoms, 882 k-points): 4.0 min on 4 vCPUs (Intel Xeon).", "r²SCAN single point with electric field gradients on a coarser k-mesh as a check (14 atoms, 450 k-points): 60 s on 4 vCPUs (Intel Xeon).", "r²SCAN single point (14 atoms, 450 k-points): 14 s on 16 vCPUs (AMD EPYC).", "Together these used 24 vCPU-minutes."]}}